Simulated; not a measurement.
{"subject": "Segregation of W to the coincidence interface of Ir(111) with N-terminated wurtzite AlN(000-1)", "series": ["Guests at the coincidence interface of Ir(111) with N-terminated wurtzite AlN(000-1), in which the guest changes", "W at the interfaces of Ir (fcc), in which the other material or the faces that meet changes"], "method": "Plane-wave PAW r²SCAN, at a cutoff of 570 eV, with no spin–orbit coupling, zero-point energy or entropy. The periodic cell has 141 sites and one guest for every 0.77 nm² of the interface, 9.4 Å from its images. Its size is fixed, and its second interface, whose atoms are held, is 13.2 Å away across the Ir. The learned potential PET-MAD proposed forms at the interface from 18 starts. r²SCAN relaxed 5 of those forms, mostly the likeliest to be lowest. The perfect crystal, in a cell of 108 sites, was searched likewise. The starts had the guest both on sites and in holes, and an atom that it replaces goes to the perfect crystal. A guest beside a vacancy wasn't tried, and a large one may lie lower there. Nor was it tried on the sites of the AlN or inside that, where it may lie lower. Relaxations ran to 0.015 eV/Å, looser than the program's default, on 6 k-points with a Gaussian smearing of 0.25 eV. Each energy is a single point on 31 k-points, at a smearing of 0.15 eV, with a search for lower electronic states, extrapolated to no smearing. In those the program solves a few k-points and interpolates to the rest, which isn't its default, and the search's trials take a coarser mesh. The other cells' meshes are about as dense. The other methods are such single points on r²SCAN's lowest structures, scaled to their own volume of Ir: PBEsol (480 eV, lengths × 0.9959) and RPBE (480 eV, lengths × 1.011). Neighbours are an element's atoms up to 1.25 times as far as its nearest. A segregation energy is a form's energy less that of the guest's lowest form in the perfect crystal, so a negative one means that the interface binds it. Whether the guest would dissolve or precipitate isn't tested.", "known_errors": "In our tests on 6 cases at interfaces, twice the area moved the lowest segregation energy by 0.04 eV on average (8% of the mean size, and at most 0.11 eV), and the change in the work of separation by 0.07 eV on average (8% of the mean size, and at most 0.18 eV). Harder searches on other potentials found a form over 0.05 eV lower, in the bulk or at the interface, in none of 20 random cases, and on the faces in 4 of 20. None of those tests had a compound wire or SiO2. ", "lab_check": "Too few measurements could be compared to pass or fail our segregation energies at interfaces. Against the only one, a loosely measured enthalpy at Al's interface with Al₂O₃, r²SCAN bound the guest too weakly, by 57% of the measured size.", "clean_interface": {"method": "r²SCAN", "surface_cells_of_wire_and_partner": [4, 3], "angle_between_their_shortest_lattice_vectors_deg": 30.0, "wire_strain_percent": 0, "partner_principal_strains_percent": [1.0, 1.0], "wire_thickness_A": 13.2, "partner_thickness_A": 10.2, "wire_atoms_in_a_full_layer": 12, "wire_atoms_added_at_the_interface": -3, "wires_outer_layers": [{"atoms": 9, "spacing_from_the_partners_first_layer_A": 2.0}], "pairs_across_the_interface": {"Ir-Al": {"shortest_A": 3.0, "within_3.14_A": {"pairs_per_nm2": 23.4, "mean_A": 3.01}}, "Ir-N": {"shortest_A": 2.09, "within_2.54_A": {"pairs_per_nm2": 11.7, "mean_A": 2.09}}}, "work_of_separation_J_m2": 4.18, "parted_face": "The faces keep the interface's own arrangement or number of atoms, so they aren't both perfect.", "work_of_adhesion_against_a_perfect_face_J_m2": 3.05, "work_of_parting_one_layer_within_the_wire_J_m2": 5.05, "found_by": "learned potentials' searches over translations and the number of the wire's atoms, with the lowest forms relaxed in r²SCAN. The orientation and termination were chosen, and the interface was kept sharp."}, "in_the_perfect_crystal": [{"form": "in place of Ir", "r²SCAN": {"site_without_the_guest": {"neighbours": "12 Ir at a mean 2.72 Å", "Voronoi_volume_A3": 14.2}, "guest_to_neighbours_A": {"Ir": [2.7, 2.7, 2.7, 2.7, 2.7, 2.7, 2.7, 2.7, 2.7, 2.7, 2.7, 2.7]}, "guest_Voronoi_volume_A3": 14.0, "largest_move_of_the_host_A": 0.03, "guest_Bader_charge_e": 1.37, "guest_Hirshfeld_moment_muB": 0.0}, "PBEsol": {"guest_Hirshfeld_moment_muB": 0.0}, "RPBE": {"guest_Hirshfeld_moment_muB": 0.0}}], "at_the_interface": [{"form": "in place of Ir, 3.1 Å from the plane (the tightest site)", "such_places_per_nm2": 3.91, "r²SCAN": {"site_without_the_guest": {"neighbours": "12 Ir at a mean 2.71 Å", "Voronoi_volume_A3": 14.0}, "guest_to_neighbours_A": {"Ir": [2.62, 2.62, 2.62, 2.67, 2.67, 2.67, 2.74, 2.74, 2.74, 2.78, 2.78, 2.78]}, "guest_Voronoi_volume_A3": 13.9, "largest_move_of_the_host_A": 0.05, "guest_Bader_charge_e": 1.38, "guest_Hirshfeld_moment_muB": 0.0, "segregation_energy_eV": -0.13}, "PBEsol": {"guest_Hirshfeld_moment_muB": 0.0}, "RPBE": {"guest_Hirshfeld_moment_muB": 0.0}}, {"form": "in place of Ir, 3.1 Å from the plane", "such_places_per_nm2": 11.72, "r²SCAN": {"site_without_the_guest": {"neighbours": "11 Ir at a mean 2.71 Å", "Voronoi_volume_A3": 15.0}, "guest_to_neighbours_A": {"Ir": [2.5, 2.66, 2.67, 2.68, 2.72, 2.74, 2.74, 2.76, 2.76, 2.77, 2.78]}, "guest_Voronoi_volume_A3": 15.0, "largest_move_of_the_host_A": 0.07, "guest_Bader_charge_e": 1.37, "guest_Hirshfeld_moment_muB": 0.0, "segregation_energy_eV": 0.09}}, {"form": "in place of Ir, 1.0 Å from the plane (the roomiest site)", "such_places_per_nm2": 11.72, "r²SCAN": {"site_without_the_guest": {"neighbours": "1 N at a mean 2.09 Å and 7 Ir at a mean 2.71 Å", "Voronoi_volume_A3": 15.9}, "guest_to_neighbours_A": {"N": [2.03], "Ir": [2.48, 2.65, 2.65, 2.72, 2.75, 2.79, 2.81]}, "guest_Voronoi_volume_A3": 15.4, "largest_move_of_the_host_A": 0.07, "guest_Bader_charge_e": 1.5, "guest_Hirshfeld_moment_muB": 0.0, "segregation_energy_eV": 0.25}}, {"form": "interstitial, 1.1 Å from the plane", "such_places_per_nm2": 3.91, "r²SCAN": {"nearest_site_of_the_clean_cell_A": 2.46, "guest_to_neighbours_A": {"Ir": [2.57, 2.57, 2.57, 2.59, 2.59, 2.59, 2.91, 2.91, 2.91], "Al": [2.76], "N": [2.8, 2.8, 2.81]}, "guest_Voronoi_volume_A3": 13.9, "largest_move_of_the_host_A": 0.21, "guest_Bader_charge_e": 1.42, "guest_Hirshfeld_moment_muB": 0.0, "segregation_energy_eV": 0.41}}, {"form": "on a site of Ir, whose atom it has pushed into a hole, 1.0 Å from the plane", "such_places_per_nm2": 11.72, "r²SCAN": {"site_without_the_guest": {"neighbours": "1 N at a mean 2.09 Å and 7 Ir at a mean 2.71 Å", "Voronoi_volume_A3": 15.9}, "guest_to_neighbours_A": {"N": [2.09], "Ir": [2.57, 2.58, 2.63, 2.67, 2.68, 2.75, 2.78, 2.79]}, "guest_Voronoi_volume_A3": 14.0, "largest_move_of_the_host_but_for_the_pushed_atom_A": 0.14, "guest_Bader_charge_e": 1.48, "guest_Hirshfeld_moment_muB": 0.0, "segregation_energy_eV": 0.73}}], "lowest_form": {"segregation_energy_eV": {"r²SCAN": -0.13, "PBEsol": -0.1, "RPBE": -0.1}, "agreement": "The methods agree on the sign. In r²SCAN, PBEsol and RPBE the interface binds the guest. They span 0.03 eV, or 23% of the largest."}, "cohesion": {"method": "The cell is parted between its two materials by 13 Å of vacuum, with a dipole correction, and relaxed. The change in the work of separation is the guest's energy on the faces less that in its lowest form at the interface (Rice and Wang's measure), so a positive one strengthens it and a negative one embrittles it. This is ideal brittle parting, with no plasticity, and it matters only as far as the guest gathers there. r²SCAN relaxed 4 of the potential's forms on the faces. Some places that would also draw an added Ir atom out of the perfect crystal aren't counted for an added guest. The two materials stay joined at the cell's second interface.", "lab_check": "This sort missed its lab check, of the sign of a guest's effect on adhesion. With the guest in the lowest form that counted on either face, r²SCAN (in some cases r²SCAN+rVV10) had the right sign in 12 of 13 cases where it lowers a measured adhesion, and in 6 of 11 where it raises one (3 of 11 before we found values on oxides' faces unsound, and stopped counting them). With the guest kept on the wire's face those were 9 of 13 and 9 of 11. Most of the measurements are loose, and a bare face can be far more reactive than a real one.", "doubts": ["Some of these results are doubtful; see the notes after them."], "with_the_guest_on_the_face_of_the_wire": {"form": "in place of Ir, 2.0 Å beneath the outermost plane of the face of Ir", "r²SCAN": {"site_without_the_guest": {"neighbours": "11 Ir at a mean 2.70 Å", "Voronoi_volume_A3": 14.9}, "guest_to_neighbours_A": {"Ir": [2.52, 2.52, 2.62, 2.62, 2.7, 2.7, 2.77, 2.77, 2.78, 2.78, 2.78]}, "guest_Voronoi_volume_A3": 14.8, "largest_move_of_the_host_A": 0.14, "guest_Bader_charge_e": 1.42, "guest_Hirshfeld_moment_muB": 0.0, "change_in_work_function_eV": -0.06, "segregation_energy_eV": -0.23}, "PBEsol": {"guest_Hirshfeld_moment_muB": 0.0}, "RPBE": {"guest_Hirshfeld_moment_muB": 0.0}, "change_in_work_of_separation_eV_per_guest": {"r²SCAN": -0.11, "PBEsol": -0.13, "RPBE": -0.11}, "at_this_coverage": {"r²SCAN": {"J_m2": -0.02, "percent_of_the_clean_work": -0.5}}, "agreement": "The methods agree on the sign. In r²SCAN, PBEsol and RPBE it lowers the work of separation of the interface. They span 0.02 eV, or 15% of the largest."}, "with_the_guest_on_the_face_of_the_other_material": {"form": "added, 1.1 Å beyond the outermost plane of the face of AlN", "r²SCAN": {"guest_to_neighbours_A": {"N": [1.85, 1.85, 1.85]}, "largest_move_of_the_host_A": 0.39, "guest_Bader_charge_e": 1.9, "guest_Hirshfeld_moment_muB": 0.87, "change_in_work_function_eV": -0.02, "segregation_energy_eV": -0.13}, "PBEsol": {"guest_Hirshfeld_moment_muB": 0.82}, "RPBE": {"guest_Hirshfeld_moment_muB": 0.86}, "change_in_work_of_separation_eV_per_guest": {"r²SCAN": 0.0, "PBEsol": -1.07, "RPBE": -0.66}, "at_this_coverage": {"r²SCAN": {"J_m2": 0.0, "percent_of_the_clean_work": 0.0}}, "agreement": "In PBEsol and RPBE it lowers the work of this parting, which isn't the easiest. In r²SCAN the value is within 0.05 eV of zero. They span 1.07 eV, or 100% of the largest."}, "notes_on_the_results": {"doubts": ["In r²SCAN, PBEsol and RPBE, on the faces, the cell without the guest is magnetic, and the guest can change its moments.", "So its faces are metastable, and the value of a guest that disturbs them is unsure by up to about 1.0 eV."]}}, "structure": {"about": "The lowest form at the interface, relaxed in r²SCAN, in Å, from the guest outwards. The interface is normal to z.", "cell": [[8.156, 4.709, 0.0], [-8.156, 4.709, 0.0], [0.0, 0.0, 23.453]], "atoms": "W 0.00 0.00 0.00; Ir 0.23 1.61 2.05; Ir 1.27 -1.01 2.05; Ir -1.51 -0.60 2.05; Ir -1.33 -2.31 -0.09; Ir -1.34 2.31 -0.09; Ir 2.67 0.01 -0.09; Ir -2.74 0.01 -0.10; Ir 1.38 2.37 -0.10; Ir 1.36 -2.38 -0.10; Ir 1.35 0.78 -2.30; Ir -1.35 0.78 -2.30; Ir 0.00 -1.56 -2.30; Ir 0.00 3.14 -2.31; Ir 2.72 -1.57 -2.31; Ir -2.72 -1.57 -2.31; N 0.91 -1.54 4.04; N 0.88 1.56 4.04; N -1.79 -0.02 4.04; Ir 3.95 -0.57 2.04; Ir -1.49 3.71 2.04; Ir -2.47 -3.14 2.04; Al 0.00 0.00 4.61; Ir -0.03 -4.69 -0.10; Ir 4.08 2.32 -0.10; Ir -4.05 2.37 -0.10; Ir 2.72 3.14 -2.32; Ir -4.08 0.79 -2.32; Ir 1.36 -3.92 -2.32; Ir 4.08 0.79 -2.33; Ir 1.37 -0.77 -4.53; Ir -0.02 1.57 -4.53; Ir -1.35 -0.80 -4.53; Ir -4.22 -1.03 2.04; Ir -5.44 0.00 -0.06; Ir 5.44 0.00 -0.07; N 3.64 -0.03 4.04; N -1.80 3.17 4.04; N -1.85 -3.14 4.04; Al 2.72 1.57 4.49; Al -0.01 -3.14 4.49; Al -2.72 1.57 4.49; Ir 2.72 1.57 -4.57; Ir -2.73 1.57 -4.57; Ir 0.00 -3.15 -4.57; Al 2.72 -1.58 4.59; Al 0.00 3.14 4.59; Al -2.72 -1.57 4.59; Ir -5.16 1.57 2.04; Ir 5.43 -1.57 -2.33; Ir 2.70 -3.13 -4.53; Ir 1.36 3.91 -4.53; Ir -4.06 -0.77 -4.53; Ir -2.73 -3.13 -4.53; Ir -1.35 3.93 -4.53; Ir 4.08 -0.80 -4.53; N -4.52 -1.54 4.05; N -4.56 1.56 4.05; N 0.00 0.00 6.50; Ir 0.00 0.00 -6.74; Al 5.44 0.00 4.61; Al -5.44 0.00 4.61; N 2.72 1.57 6.43; N 0.00 -3.14 6.43; N -2.72 1.57 6.43; N 2.71 -1.57 6.48; N 0.00 3.14 6.48; N -2.72 -1.57 6.48; Ir 6.80 0.78 -2.33; Ir -6.93 -0.54 2.04; Al 0.91 1.57 7.05; Al 0.90 -1.58 7.05; Al -1.82 0.00 7.05; Ir 1.35 2.35 -6.76; Ir 1.36 -2.34 -6.76; Ir -2.71 -0.01 -6.76; Ir 2.73 -0.01 -6.76; Ir -1.36 2.37 -6.76; Ir -1.37 -2.36 -6.76; Al 3.61 0.00 7.05; Al -1.81 3.13 7.05; Al -1.81 -3.13 7.05; Ir 0.01 4.70 -6.76; Ir -4.08 -2.34 -6.76; Ir -4.09 2.35 -6.76; N -7.23 -0.02 4.05; N 5.44 0.00 6.50; N -5.44 0.00 6.50; Al -4.53 1.58 7.05; Al -4.53 -1.58 7.05; Ir 5.43 0.00 -6.75; Ir -5.44 0.00 -6.74; Ir 1.35 0.80 -8.96; Ir 0.02 -1.57 -8.96; Ir -1.37 0.77 -8.96; N 0.91 1.58 8.95; N 0.91 -1.58 8.95; N -1.82 0.00 8.95; Ir 0.00 3.14 -8.97; Ir 2.72 -1.57 -8.97; Ir -2.72 -1.57 -8.97; Al 0.00 0.00 9.50; N 3.62 0.00 8.95; N -1.81 3.13 8.95; N -1.81 -3.13 8.95; Ir 4.07 0.77 -8.96; Ir -2.70 3.14 -8.96; Ir -1.37 -3.91 -8.96; Ir -4.09 0.80 -8.96; Al 2.72 1.57 9.52; Al 0.00 -3.14 9.52; Al -2.72 1.57 9.52; Al 2.72 -1.57 9.54; Al 0.00 3.14 9.54; Al -2.72 -1.57 9.54; Al -7.26 0.00 7.05; N -4.53 -1.58 8.95; N -4.53 1.58 8.95; Ir -5.42 -1.57 -8.96; Al 5.44 0.00 9.51; Al -5.44 0.00 9.50; Ir -6.80 0.77 -8.96; N 0.00 0.00 11.39; N -7.26 0.00 8.95; Al 0.92 1.54 -11.41; Al 0.87 -1.57 -11.41; Al -1.80 0.03 -11.41; N 2.72 1.57 11.40; N 0.00 -3.14 11.40; N -2.72 1.57 11.40; N 0.00 3.14 11.49; N 2.72 -1.57 11.49; N -2.72 -1.57 11.49; Al 3.64 0.03 -11.41; Al -1.85 3.14 -11.41; Al -1.80 -3.17 -11.41; Al -4.52 1.54 -11.41; Al -4.57 -1.57 -11.41; N 5.44 0.00 11.39; N -5.44 0.00 11.39; Al -7.23 0.03 -11.41"}, "run_times": ["relaxations with the learned potential PET-MAD, which propose the guest's sites, 3 runs (108 to 141 atoms): 166 to 341 s each on 16 vCPUs (AMD EPYC, Intel Xeon).", "r²SCAN relaxation, 11 runs (108 to 142 atoms): 135 to 548 s each on 8 vCPUs (AMD EPYC, Intel Xeon).", "r²SCAN single point, with a search for lower electronic states, in the DFT code, 7 runs (108 to 142 atoms): 302 to 1,224 s each on 16 vCPUs (AMD EPYC, AMD EPYC 9755, Intel Xeon).", "r²SCAN single point, with a search for lower electronic states, in the DFT code, 4 runs (108 to 142 atoms): 51 to 159 s each on one H100.", "PBEsol stresses of the perfect crystal, for its lattice, in the DFT code (1 atoms): 5 s on 16 vCPUs (AMD EPYC).", "PBEsol single point, with a search for lower electronic states, in the DFT code, 3 runs (108 to 141 atoms): 134 to 559 s each on 16 vCPUs (Intel Xeon).", "PBEsol single point, with a search for lower electronic states, in the DFT code, 2 runs (108 to 141 atoms): 21 to 81 s each on one H200.", "RPBE stresses of the perfect crystal, for its lattice, in the DFT code (1 atoms): 5 s on 16 vCPUs (AMD EPYC).", "RPBE single point, with a search for lower electronic states, in the DFT code, 3 runs (108 to 141 atoms): 194 to 339 s each on 16 vCPUs (AMD EPYC).", "RPBE single point, with a search for lower electronic states, in the DFT code, 2 runs (108 to 141 atoms): 22 to 77 s each on one H200.", "r²SCAN relaxation, 2 runs (141 atoms): 1,464 to 1,514 s each on 16 vCPUs (AMD EPYC, Intel Xeon).", "r²SCAN relaxation, 4 runs (141 to 142 atoms): 47 to 65 s each on one H100.", "r²SCAN single point, with a search for lower electronic states, in the DFT code (141 atoms): 128 s on one H200.", "PBEsol single point, with a search for lower electronic states, in the DFT code, 3 runs (141 to 142 atoms): 53 to 89 s each on one H100.", "RPBE single point, with a search for lower electronic states, in the DFT code, 3 runs (141 to 142 atoms): 58 to 96 s each on one H100."]}